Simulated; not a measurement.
{"formula": "TbNiAl2", "space_group": "Cmcm", "property": "surface energy and work function", "of": {"face": "(0 1 0)", "termination": "Tb, with 2 Al at 1.07 Å beneath it as cut"}, "method": {"name": "r²SCAN on a slab", "program": "our DFT code", "known_error": "In our r²SCAN tests, work functions were 0.2 eV too low on average and up to 0.7 (37 faces of 16 crystals), and five elements' mean surface energies within 21% of measurement; compounds' are untested."}, "notes": ["The slab has no spin, so any moment that Ni would take up at the face is left out.", "The surface stress is rough: in our test on one face of a metal, it went from 0.8 to 1.9 N/m with the mesh and the thickness.", "The cut breaks 29.0 Tb–Al (3.32 Å), 7.3 Tb–Ni (2.84 Å) and 7.3 Tb–Tb (3.63 Å) bonds per nm², for the two new faces together.", "The slab is bare and stoichiometric. A learned potential (PET-OMat) chose its cut and starting positions, from which r²SCAN relaxed it. A reconstruction may have been missed, and no other thickness was tried.", "The remaining notes are on the crystal's structure and ground state.", "Tb is calculated as trivalent, with its 4f electrons held in the core, so their moment and levels are left out. Its PAW file is pslibrary's, regenerated with an added f projector that was set by agreement with VASP."], "structure": {"cell": {"a": 4.027, "b": 10.322, "c": 6.843}, "sites": [["Tb", "4c", 0, 0.0588, 0.25], ["Ni", "4c", 0, 0.7839, 0.25], ["Al", "8f", 0, 0.3378, 0.0554]], "relaxed_in": "r²SCAN", "starting_structure": "a calculated one from the Materials Project", "slab": {"atoms": 24, "thickness_A": 15.5, "surface_cell": {"a": 4.03, "b": 6.84, "gamma": 90.0}}}, "values": {"surface_energy_J_per_m2": 1.42, "work_function_eV": 2.63, "tensile_surface_stress_averaged_over_directions_N_per_m": 0.4, "outer_atoms_move_out_from_slab_middle_A": {"Tb": -0.18}}, "ground_state": {"method": "r²SCAN", "program": "our DFT code", "energy_above_hull_meV_per_atom": 0, "magnetic_order_without_4f_moments": "none"}, "run_times": {"this_property": ["The learned potential PET-OMat, first guess at the structure, which DFT may not use (8 atoms): 7 s on 4 vCPUs (AMD EPYC).", "The learned potential PET-OMat, screening and relaxations of candidate slabs, 3 runs (at most 112 atoms): from 22 s (1 face) to 2.3 min (14 faces) on 16 vCPUs, summing to 3.0 min.", "Our DFT code, r²SCAN relaxation in a fixed cell, 3 runs (cell with vacuum): from 20 s (16 atoms, 81 k-points, 4 steps) to 60 s (48 atoms, 24 k-points, 6 steps) on 16 vCPUs (AMD EPYC), summing to 1.8 min.", "Our DFT code, r²SCAN single point, 6 runs: from 20 s (8 atoms, 1,456 k-points) to 71 s (48 atoms, 48 k-points, cell with vacuum) on 16 vCPUs (AMD EPYC), summing to 3.6 min.", "Together these used 2.2 vCPU-hours.", "These runs were for 3 cuts of its faces together."]}}